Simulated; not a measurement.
{"material": "amorphous SiO₂/largely crystalline HfO₂ with an oxide layer of 75% Ba and 25% Gd", "family": "dipole layers between amorphous silica and largely crystalline hafnia", "design": {"dopant": "Gd", "codopant": "Ba", "share": 75}, "added_cations_1e14_per_cm2": {"Ba": 5.44, "Gd": 1.81}, "method": "Learned potentials made this structure. NEP89 quenched the two films, and PET-MAD relaxed them, and then, with every mass set to 25 u, melted the middle of the stack at 5000 K, held it at 3200 K for 4.5 ps, cooled it to 1400 K in 9 ps and then to 100 K, and relaxed it. r²SCAN in VASP at 420 eV (PAW, Γ point, dipole correction) then relaxed it for up to 12 steps, towards 0.12 eV/Å. Atoms tagged 0 stayed where the potentials put them, and those tagged 2 moved as one body. A threshold shift is the vacuum step of a blank, which is the same stack with a layer of HfO₂, less this stack's. The learned potential is poor for open 4f shells, so it melted Y in place of Gd, and only the DFT relaxation tells the two apart. There Gd is trivalent, with its 4f electrons held in the core, so their levels are left out of the gap. Our DFT code has no PAW file of Eu, Gd or Yb with 4f in the core, so VASP calculated these cells. The undoped ones are our DFT code's.", "check_against_measurements": "This method missed its check: for six elements, differences between mean shifts were 0.32 V off, where 0.25 was allowed and predicting no change gives 0.44. That supports a large change's direction, and not its size. The other quantities are unchecked. No measured shift was compared for Ba. Measured with Gd alone, in other stacks: about −0.35 V from a cap of unknown dose, though +0.11 V without the gate's silicon overlayer (Caraveo-Frescas et al., Applied Physics Letters, 2012).", "limits": "There is no silicon channel, gate metal or fixed charge, and the layer was put at the interface by hand. The potentials have no explicit long-range electrostatics. PET-MAD's energies favour large dipoles more than r²SCAN's do, so it probably exaggerates differences between layers. The slab's free faces can set its gap. The melt's height is fixed by an assumed volume for each oxide, which the added thickness mostly repeats.", "note": "This is one small glass. Its step scatters from glass to glass by 0.6 to 1.2 V, depending on the layer, so only the mean of many is a prediction. A state's shares are of its weight inside VASP's PAW spheres, and another division would give other shares.", "zero_of_the_shifts": "The blank only adds HfO₂ to HfO₂, which should shift nothing, yet its vacuum step lies 0.26 ± 0.05 V from that of the stack with no layer, for an unknown cause. So the zero of these shifts is unsure by about that much, and those from the blank were mostly more negative than the measured ones.", "threshold_shift_of_all_cells_V": {"mean": -1.005, "standard_error": 0.079, "cells": 126, "mean_from_the_stack_with_no_layer": -0.74}, "r2SCAN": {"vacuum_step_hafnia_less_silica_eV": 0.587, "slab_gap_eV": 3.261, "highest_filled_state_shares": {"Si": 0.0, "O": 0.93, "Hf": 0.06, "Ba": 0.01, "Gd": 0.0}, "lowest_empty_state_shares": {"Si": 0.16, "O": 0.47, "Hf": 0.11, "Ba": 0.17, "Gd": 0.08}, "threshold_shift_V": -2.439, "largest_force_left_eV_per_angstrom": 0.103, "dopants": {"Ba": {"effective_coordination_number": 4.9, "oxygen_bond_angstrom": 2.676, "share_of_its_oxygens_on_Si": 0.45, "share_of_its_oxygens_on_Hf": 0.5}, "Gd": {"effective_coordination_number": 4.83, "oxygen_bond_angstrom": 2.277, "share_of_its_oxygens_on_Si": 0.45, "share_of_its_oxygens_on_Hf": 0.45}}, "Si_O_Si_bridges": 44, "oxygens_on_one_Si": 8, "O_O_bonds": 0}, "structure_from_the_learned_potentials": {"cell_angstrom": [10.5, 10.5, 30.0], "elements": "Si Si Si O O O O O Si O O O O O O O O O Si O Si O O O Si O O O O O Si O Si O O Si Si O Si Si Si O O O Si O O O Si O O Si O Si Si O O O O O O O O Si O O O Si Si O Si Si Hf O O Hf Hf O Hf O O O O O O Hf O Hf O Hf Hf O O Hf Hf O O O O Hf O O Hf O O O O Hf Hf Hf O Hf O O O O O Hf O O O O O Hf O Hf Hf O Hf O O O Hf O Hf O O O O O Hf O O O O O O O Ba O Gd Ba Ba O Ba O Ba O Ba Gd O", "tags": "10100011001001011011010010101011010110001111011001101101000110010101100012212221222112122222121212221112112111221111212111212122111122222121112111111111111111111", "positions_angstrom": [[5.571, 8.043, 11.626], [5.356, 6.507, 6.033], [5.582, 1.569, 9.357], [4.18, 5.397, 5.872], [1.628, 4.806, 5.8], [1.114, 8.47, 7.967], [4.938, 5.924, 15.16], [3.34, 2.437, 14.459], [8.049, 5.33, 6.245], [6.78, 2.412, 8.698], [0.803, 9.025, 10.496], [6.089, 2.103, 6.181], [2.906, 4.525, 8.096], [2.846, 2.931, 12.049], [0.042, 10.028, 6.168], [8.422, 9.197, 14.452], [4.984, 4.199, 13.197], [6.75, 5.894, 5.44], [2.794, 5.605, 9.296], [4.996, 9.518, 12.139], [1.043, 8.726, 6.375], [5.286, 7.794, 10.064], [2.514, 9.02, 5.816], [9.442, 9.755, 8.501], [0.913, 1.955, 9.504], [4.476, 9.098, 7.719], [1.252, 8.819, 18.8], [7.927, 3.803, 6.753], [1.566, 10.302, 12.772], [8.487, 1.21, 6.95], [0.17, 4.754, 10.576], [2.502, 2.247, 9.583], [0.017, 8.71, 9.125], [0.142, 4.779, 12.179], [3.513, 2.834, 6.159], [3.456, 3.121, 10.569], [8.691, 10.432, 13.499], [0.571, 7.324, 5.714], [4.574, 1.642, 6.532], [4.758, 7.742, 8.553], [5.645, 5.625, 13.755], [9.532, 9.883, 12.185], [6.251, 0.329, 10.188], [4.91, 2.451, 10.514], [0.358, 5.767, 6.154], [0.264, 3.366, 9.832], [0.409, 1.047, 10.722], [5.62, 6.753, 7.616], [9.351, 6.058, 8.679], [1.355, 5.76, 10.064], [9.18, 5.179, 10.028], [4.083, 9.208, 6.138], [3.658, 4.739, 10.383], [0.843, 4.866, 13.686], [9.804, 0.37, 7.372], [9.576, 7.462, 9.434], [4.896, 7.964, 5.414], [0.142, 5.61, 7.774], [4.504, 1.344, 8.137], [9.456, 1.134, 14.255], [7.118, 8.665, 11.576], [0.369, 1.413, 8.077], [4.37, 0.25, 5.715], [3.483, 3.613, 13.403], [9.456, 5.36, 5.418], [0.325, 3.599, 14.531], [3.315, 7.041, 8.72], [0.526, 10.193, 11.593], [6.454, 10.208, 11.671], [8.207, 6.273, 7.565], [3.06, 4.377, 6.473], [7.349, 2.369, 7.162], [6.421, 7.651, 19.344], [9.907, 5.247, 24.53], [6.41, 8.054, 24.585], [8.123, 10.239, 20.4], [1.161, 9.205, 24.154], [9.909, 10.497, 24.531], [8.158, 3.954, 24.159], [9.869, 1.096, 20.97], [1.159, 7.735, 22.764], [1.157, 5.21, 22.572], [2.908, 5.247, 24.525], [9.881, 3.808, 20.868], [8.314, 1.062, 18.818], [2.909, 1.371, 23.055], [0.968, 3.613, 18.929], [8.161, 9.204, 24.158], [6.406, 2.804, 24.586], [6.408, 1.368, 23.061], [1.158, 3.955, 24.154], [8.156, 2.483, 22.772], [6.314, 2.647, 16.927], [2.91, 6.621, 23.056], [8.183, 4.972, 20.456], [4.667, 10.46, 22.573], [6.373, 9.096, 20.741], [2.91, 8.057, 24.581], [4.664, 5.211, 22.574], [4.659, 3.955, 24.156], [2.956, 3.174, 17.186], [2.951, 9.086, 20.614], [1.222, 10.179, 20.392], [8.159, 7.734, 22.77], [10.014, 7.505, 17.172], [8.085, 6.344, 18.987], [8.158, 5.208, 22.575], [2.874, 7.567, 19.074], [9.851, 7.585, 19.141], [2.836, 2.486, 19.111], [4.661, 7.735, 22.767], [9.907, 1.369, 23.058], [3.002, 6.38, 20.819], [8.325, 3.588, 18.825], [5.29, 6.836, 12.627], [6.387, 6.378, 20.958], [8.158, 10.458, 22.576], [6.514, 2.461, 18.97], [6.408, 5.245, 24.533], [9.906, 9.142, 20.532], [6.489, 3.841, 20.597], [2.874, 6.638, 17.152], [1.157, 10.46, 22.572], [9.9, 2.367, 19.437], [9.912, 8.056, 24.582], [4.624, 10.25, 20.371], [4.662, 9.205, 24.156], [1.157, 2.484, 22.764], [1.12, 4.954, 20.529], [4.909, 6.182, 18.848], [6.432, 1.127, 20.739], [9.861, 6.346, 20.935], [6.41, 6.618, 23.059], [4.659, 2.485, 22.766], [9.908, 6.62, 23.057], [6.409, 10.495, 24.534], [2.91, 10.497, 24.524], [4.723, 3.611, 18.934], [2.907, 2.807, 24.58], [4.531, 1.086, 18.822], [4.721, 4.949, 20.485], [2.9, 1.117, 20.874], [9.909, 2.806, 24.583], [1.075, 1.106, 18.915], [2.89, 3.862, 20.614], [8.036, 8.857, 18.82], [2.488, 4.893, 13.654], [1.814, 10.442, 15.641], [0.569, 5.22, 16.865], [7.23, 5.416, 13.801], [4.321, 4.916, 17.074], [4.272, 0.965, 16.331], [7.811, 3.148, 14.92], [0.46, 6.3, 14.293], [2.47, 7.95, 14.965], [4.695, 8.745, 18.786], [9.813, 9.905, 16.75], [7.274, 0.564, 12.776], [8.913, 7.153, 12.9], [1.308, 1.396, 14.256], [1.071, 6.31, 19.096]]}, "structure_after_r2SCAN": {"cell_angstrom": [10.5, 10.5, 30.0], "elements": "Si Si Si O O O O O Si O O O O O O O O O Si O Si O O O Si O O O O O Si O Si O O Si Si O Si Si Si O O O Si O O O Si O O Si O Si Si O O O O O O O O Si O O O Si Si O Si Si Hf O O Hf Hf O Hf O O O O O O Hf O Hf O Hf Hf O O Hf Hf O O O O Hf O O Hf O O O O Hf Hf Hf O Hf O O O O O Hf O O O O O Hf O Hf Hf O Hf O O O Hf O Hf O O O O O Hf O O O O O O O Ba O Gd Ba Ba O Ba O Ba O Ba Gd O", "tags": "10100011001001011011010010101011010110001111011001101101000110010101100012212221222112122222121212221112112111221111212111212122111122222121112111111111111111111", "positions_angstrom": [[5.711, 8.048, 11.581], [5.356, 6.507, 6.033], [5.573, 1.579, 9.358], [4.18, 5.397, 5.872], [1.628, 4.806, 5.8], [1.114, 8.47, 7.967], [4.782, 6.17, 15.074], [3.289, 2.654, 14.53], [8.049, 5.33, 6.245], [6.78, 2.412, 8.698], [0.76, 9.012, 10.522], [6.089, 2.103, 6.181], [2.906, 4.525, 8.096], [2.851, 2.949, 12.086], [0.042, 10.028, 6.168], [8.221, 9.526, 14.575], [4.961, 4.308, 13.19], [6.75, 5.894, 5.44], [2.78, 5.602, 9.304], [5.103, 9.5, 12.123], [1.043, 8.726, 6.375], [5.33, 7.794, 10.042], [2.514, 9.02, 5.816], [9.442, 9.755, 8.501], [0.887, 1.95, 9.538], [4.476, 9.098, 7.719], [1.153, 9.228, 18.819], [7.927, 3.803, 6.753], [1.658, 10.328, 12.756], [8.487, 1.21, 6.95], [0.13, 4.779, 10.619], [2.48, 2.245, 9.608], [0.017, 8.71, 9.125], [0.075, 4.915, 12.211], [3.513, 2.834, 6.159], [3.439, 3.119, 10.596], [8.654, 10.648, 13.537], [0.571, 7.324, 5.714], [4.574, 1.642, 6.532], [4.758, 7.742, 8.553], [5.641, 5.679, 13.817], [9.602, 9.92, 12.374], [6.234, 0.312, 10.122], [4.896, 2.451, 10.515], [0.358, 5.767, 6.154], [0.252, 3.349, 9.948], [0.386, 1.002, 10.724], [5.62, 6.753, 7.616], [9.351, 6.058, 8.679], [1.338, 5.746, 10.055], [9.158, 5.15, 9.989], [4.083, 9.208, 6.138], [3.65, 4.736, 10.383], [0.827, 5.06, 13.691], [9.804, 0.37, 7.372], [9.579, 7.461, 9.405], [4.896, 7.964, 5.414], [0.142, 5.61, 7.774], [4.504, 1.344, 8.137], [9.432, 1.367, 14.245], [7.237, 8.718, 11.488], [0.369, 1.413, 8.077], [4.37, 0.25, 5.715], [3.456, 3.758, 13.404], [9.456, 5.36, 5.418], [0.335, 3.839, 14.613], [3.315, 7.041, 8.72], [0.546, 10.177, 11.643], [6.524, 10.238, 11.61], [8.207, 6.273, 7.565], [3.06, 4.377, 6.473], [7.349, 2.369, 7.162], [6.322, 8.052, 19.39], [9.805, 5.66, 24.556], [6.308, 8.467, 24.611], [8.028, 10.635, 20.433], [1.059, 9.618, 24.18], [9.807, 10.91, 24.557], [8.056, 4.368, 24.185], [9.761, 1.494, 21.003], [1.057, 8.148, 22.79], [1.055, 5.624, 22.598], [2.806, 5.66, 24.552], [9.765, 4.218, 20.908], [8.218, 1.466, 18.856], [2.807, 1.784, 23.082], [0.862, 4.01, 18.992], [8.059, 9.617, 24.185], [6.304, 3.218, 24.612], [6.306, 1.781, 23.087], [1.056, 4.368, 24.18], [8.054, 2.897, 22.798], [6.114, 3.102, 17.053], [2.808, 7.034, 23.082], [8.08, 5.38, 20.504], [4.565, 10.874, 22.599], [6.275, 9.511, 20.767], [2.808, 8.47, 24.607], [4.562, 5.624, 22.6], [4.557, 4.368, 24.182], [2.871, 3.536, 17.266], [2.838, 9.493, 20.63], [1.112, 10.586, 20.433], [8.057, 8.147, 22.796], [9.894, 7.833, 17.198], [7.983, 6.746, 19.037], [8.056, 5.621, 22.602], [2.765, 7.973, 19.107], [9.737, 7.961, 19.183], [2.73, 2.892, 19.204], [4.559, 8.148, 22.794], [9.805, 1.782, 23.085], [2.926, 6.801, 20.837], [8.217, 3.987, 18.853], [5.559, 6.825, 12.574], [6.288, 6.791, 20.998], [8.056, 10.872, 22.602], [6.379, 2.864, 19.108], [6.306, 5.658, 24.559], [9.809, 9.545, 20.534], [6.398, 4.261, 20.644], [2.838, 7.014, 17.189], [1.055, 10.873, 22.598], [9.788, 2.776, 19.498], [9.81, 8.47, 24.608], [4.518, 10.63, 20.433], [4.56, 9.618, 24.183], [1.055, 2.897, 22.791], [1.004, 5.358, 20.574], [4.866, 6.556, 18.88], [6.342, 1.536, 20.786], [9.758, 6.753, 20.954], [6.308, 7.032, 23.086], [4.557, 2.899, 22.792], [9.806, 7.033, 23.084], [6.307, 10.908, 24.561], [2.808, 10.911, 24.55], [4.593, 3.975, 19.076], [2.805, 3.22, 24.606], [4.443, 1.482, 18.913], [4.61, 5.381, 20.542], [2.782, 1.521, 20.904], [9.807, 3.22, 24.609], [0.948, 1.502, 18.955], [2.764, 4.293, 20.669], [7.942, 9.252, 18.859], [2.46, 5.046, 13.517], [1.797, 10.672, 15.622], [0.633, 5.589, 16.918], [7.194, 5.406, 14.113], [4.328, 5.192, 17.127], [4.205, 1.248, 16.465], [8.02, 3.42, 15.487], [0.511, 6.529, 14.274], [2.568, 8.203, 14.911], [4.592, 9.14, 18.833], [9.884, 10.259, 16.866], [7.329, 0.682, 12.627], [8.741, 7.344, 13.416], [1.301, 1.571, 14.173], [0.988, 6.721, 19.142]]}, "run_times": ["melt and quench of 2 cells with the learned potential PET-MAD, 64 runs (161 atoms): 1,948 to 7,378 s each on 4 vCPUs (AMD EPYC, Intel Xeon).", "r²SCAN relaxation in VASP, 126 runs (161 atoms): 1,208 to 7,001 s each on 16 vCPUs (AMD EPYC, Intel Xeon).", "HSE06 single point in VASP, 4 runs (161 atoms): 1,937 to 2,268 s each on 16 vCPUs (AMD EPYC)."]}